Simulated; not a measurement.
{"material": "amorphous SiO₂/largely crystalline HfO₂ with an oxide layer of 75% W and 25% Yb", "family": "dipole layers between amorphous silica and largely crystalline hafnia", "design": {"dopant": "W", "codopant": "Yb", "share": 25}, "added_cations_1e14_per_cm2": {"W": 5.44, "Yb": 1.81}, "method": "Learned potentials made this structure. NEP89 quenched the two films, and PET-MAD relaxed them, and then, with every mass set to 25 u, melted the middle of the stack at 5000 K, held it at 3200 K for 4.5 ps, cooled it to 1400 K in 9 ps and then to 100 K, and relaxed it. r²SCAN in VASP at 420 eV (PAW, Γ point, dipole correction) then relaxed it for up to 12 steps, towards 0.12 eV/Å. Atoms tagged 0 stayed where the potentials put them, and those tagged 2 moved as one body. A threshold shift is the vacuum step of a blank, which is the same stack with a layer of HfO₂, less this stack's. The learned potential is poor for open 4f shells, so it melted Lu in place of Yb, and only the DFT relaxation tells the two apart. There Yb is trivalent, with its 4f electrons held in the core, so their levels are left out of the gap. Our DFT code has no PAW file of Eu, Gd or Yb with 4f in the core, so VASP calculated these cells. The undoped ones are our DFT code's.", "check_against_measurements": "This method missed its check: for six elements, differences between mean shifts were 0.32 V off, where 0.25 was allowed and predicting no change gives 0.44. That supports a large change's direction, and not its size. The other quantities are unchecked. No measured shift was compared for W. No measured shift was compared for Yb.", "limits": "There is no silicon channel, gate metal or fixed charge, and the layer was put at the interface by hand. The potentials have no explicit long-range electrostatics. PET-MAD's energies favour large dipoles more than r²SCAN's do, so it probably exaggerates differences between layers. The slab's free faces can set its gap. The melt's height is fixed by an assumed volume for each oxide, which the added thickness mostly repeats.", "note": "This is one small glass. Its step scatters from glass to glass by 0.6 to 1.2 V, depending on the layer, so only the mean of many is a prediction. A state's shares are of its weight inside VASP's PAW spheres, and another division would give other shares.", "zero_of_the_shifts": "The blank only adds HfO₂ to HfO₂, which should shift nothing, yet its vacuum step lies 0.26 ± 0.05 V from that of the stack with no layer, for an unknown cause. So the zero of these shifts is unsure by about that much, and those from the blank were mostly more negative than the measured ones. This layer's mean shift is negative from the blank and positive from the stack with no layer, so the calculation doesn't show which way it moves a threshold.", "threshold_shift_of_all_cells_V": {"mean": -0.183, "standard_error": 0.09, "cells": 126, "mean_from_the_stack_with_no_layer": 0.083}, "r2SCAN": {"vacuum_step_hafnia_less_silica_eV": -2.351, "slab_gap_eV": 1.805, "highest_filled_state_shares": {"Si": 0.0, "O": 0.93, "Hf": 0.0, "W": 0.0, "Yb": 0.07}, "lowest_empty_state_shares": {"Si": 0.0, "O": 0.21, "Hf": 0.09, "W": 0.69, "Yb": 0.0}, "threshold_shift_V": 1.73, "largest_force_left_eV_per_angstrom": 0.342, "dopants": {"W": {"effective_coordination_number": 4.36, "oxygen_bond_angstrom": 1.825, "share_of_its_oxygens_on_Si": 0.19, "share_of_its_oxygens_on_Hf": 0.48}, "Yb": {"effective_coordination_number": 4.2, "oxygen_bond_angstrom": 2.116, "share_of_its_oxygens_on_Si": 0.6, "share_of_its_oxygens_on_Hf": 0.1}}, "Si_O_Si_bridges": 43, "oxygens_on_one_Si": 10, "O_O_bonds": 0}, "structure_from_the_learned_potentials": {"cell_angstrom": [10.5, 10.5, 31.0], "elements": "Si O O Si Si O O O O Si O O O Si O Si O Si O O O O Si O Si Si Si Si O O Si O O O Si Si Si Si O O O O Si O O O Si O O O O O O O O Si O O O O O O O O O Si O Si O Si O Si O O O Hf O O Hf O Hf Hf Hf O O Hf Hf O Hf O O O Hf O Hf O O O O O Hf Hf O O Hf O Hf O O O O O O Hf Hf O O Hf O O O O O Hf O Hf O O O Hf O Hf O O O Hf Hf O O Hf O O O O W O O O O O O O O O O O W W Yb W O O O Yb O O O W O O O W O", "tags": "01111010111010101101110001110011001101001000010100111111110111100010000121221121212121122221121111212221221111211112212212112222221221121211212111111111111111111111111111111", "positions_angstrom": [[6.169, 8.598, 8.759], [0.616, 0.112, 11.764], [9.91, 3.166, 10.007], [9.784, 10.069, 11.108], [7.682, 6.047, 11.823], [3.147, 6.063, 7.0], [3.61, 5.931, 10.824], [7.966, 6.501, 6.257], [5.383, 7.964, 10.015], [2.84, 8.088, 12.93], [3.272, 3.183, 14.116], [3.481, 0.656, 8.42], [5.954, 3.012, 14.013], [1.668, 5.991, 7.69], [2.002, 10.307, 18.16], [1.436, 3.488, 6.391], [6.416, 5.936, 21.018], [3.822, 4.804, 17.452], [7.749, 8.847, 8.951], [10.137, 3.026, 15.351], [5.007, 1.266, 10.424], [1.818, 7.513, 11.775], [9.06, 3.06, 6.737], [9.16, 4.525, 7.381], [2.323, 1.757, 8.608], [10.107, 4.114, 11.312], [4.624, 3.731, 13.491], [2.006, 6.266, 10.742], [2.502, 4.258, 5.378], [5.231, 5.897, 5.6], [8.873, 7.912, 9.617], [8.632, 4.787, 11.559], [0.892, 1.212, 9.129], [1.892, 6.64, 9.17], [4.867, 6.916, 11.151], [10.134, 2.278, 13.89], [6.396, 6.218, 6.744], [1.803, 0.501, 12.776], [6.425, 4.864, 7.681], [9.197, 1.808, 7.77], [8.788, 1.465, 13.705], [5.918, 7.503, 7.6], [6.14, 3.351, 7.104], [2.119, 2.193, 7.055], [5.834, 2.175, 8.174], [2.941, 2.772, 9.744], [3.899, 4.96, 6.028], [2.504, 9.632, 13.273], [10.445, 3.09, 5.796], [4.702, 3.563, 6.355], [2.872, 7.167, 14.264], [2.886, 1.351, 11.968], [0.846, 5.158, 11.061], [10.438, 3.302, 12.658], [6.129, 5.921, 11.447], [3.844, 2.254, 11.039], [4.499, 3.457, 11.858], [9.054, 0.708, 10.216], [7.493, 2.953, 6.222], [7.233, 0.795, 19.832], [8.314, 7.26, 10.97], [10.105, 8.836, 10.089], [1.084, 1.417, 13.94], [9.209, 6.753, 8.588], [0.376, 6.528, 6.77], [5.028, 0.92, 8.838], [8.767, 9.558, 12.282], [9.854, 1.72, 9.253], [5.696, 10.062, 8.338], [9.309, 6.097, 7.14], [1.32, 4.409, 7.751], [4.259, 6.492, 14.816], [7.362, 10.17, 23.804], [3.855, 8.595, 19.918], [2.108, 2.435, 25.57], [5.612, 3.806, 24.094], [5.651, 0.955, 21.762], [7.211, 3.6, 19.981], [3.864, 6.39, 25.197], [3.975, 0.667, 19.971], [2.112, 3.805, 24.097], [5.647, 9.986, 20.012], [9.111, 9.056, 24.097], [7.481, 8.767, 19.927], [5.615, 5.244, 25.621], [7.348, 2.063, 21.448], [0.287, 7.564, 21.393], [7.361, 7.644, 23.613], [0.364, 6.391, 25.197], [0.359, 7.643, 23.613], [9.112, 7.686, 25.57], [1.434, 4.885, 16.053], [2.333, 9.953, 20.064], [5.614, 10.495, 25.62], [9.244, 4.75, 20.124], [5.835, 10.468, 15.288], [4.06, 5.688, 20.8], [0.371, 6.079, 19.68], [2.109, 7.685, 25.572], [9.501, 9.766, 17.833], [2.111, 9.055, 24.098], [7.364, 6.391, 25.196], [3.857, 7.643, 23.614], [1.105, 7.819, 17.357], [0.362, 1.142, 25.195], [0.362, 10.169, 23.807], [0.302, 2.212, 21.565], [1.906, 1.03, 21.315], [9.049, 3.539, 21.883], [0.488, 3.608, 20.163], [0.358, 2.393, 23.611], [3.615, 3.304, 17.046], [0.348, 9.138, 20.078], [7.5, 7.576, 21.522], [3.751, 7.499, 21.568], [9.112, 10.494, 25.62], [3.856, 2.393, 23.611], [2.148, 4.85, 20.386], [0.364, 4.92, 23.808], [2.113, 10.494, 25.621], [2.197, 3.496, 22.008], [5.609, 2.436, 25.566], [2.15, 8.824, 21.932], [0.645, 5.868, 17.411], [2.115, 5.243, 25.622], [3.862, 1.142, 25.195], [9.109, 2.436, 25.566], [3.862, 4.919, 23.807], [5.61, 7.686, 25.569], [9.112, 3.807, 24.095], [4.069, 5.913, 16.32], [7.363, 1.142, 25.193], [3.861, 10.169, 23.807], [9.122, 8.788, 21.979], [1.928, 6.364, 21.688], [5.612, 9.057, 24.096], [3.867, 2.028, 21.498], [7.358, 2.395, 23.61], [5.612, 8.59, 21.866], [8.99, 10.189, 19.797], [9.113, 5.245, 25.62], [9.121, 6.278, 21.479], [7.363, 4.922, 23.805], [6.611, 7.652, 17.115], [5.348, 9.096, 16.31], [3.645, 9.139, 16.389], [8.039, 5.948, 18.949], [9.806, 4.158, 17.941], [0.676, 1.459, 16.934], [7.798, 6.65, 13.348], [9.194, 0.97, 21.49], [8.099, 1.888, 16.75], [8.243, 8.975, 15.06], [5.201, 4.99, 18.475], [2.572, 5.342, 18.432], [9.353, 6.555, 16.541], [5.557, 4.547, 20.214], [8.782, 8.235, 13.605], [2.043, 2.922, 15.67], [0.679, 9.555, 17.13], [5.66, 9.799, 18.028], [10.386, 7.723, 13.846], [9.631, 1.626, 18.999], [7.088, 1.616, 14.863], [4.353, 7.939, 12.303], [7.085, 4.86, 16.4], [3.956, 3.416, 20.032], [9.691, 2.397, 17.324], [4.738, 5.351, 13.785], [5.354, 7.693, 14.978], [0.672, 9.773, 15.447], [7.707, 6.25, 17.188], [5.575, 3.496, 21.922]]}, "structure_after_r2SCAN": {"cell_angstrom": [10.5, 10.5, 31.0], "elements": "Si O O Si Si O O O O Si O O O Si O Si O Si O O O O Si O Si Si Si Si O O Si O O O Si Si Si Si O O O O Si O O O Si O O O O O O O O Si O O O O O O O O O Si O Si O Si O Si O O O Hf O O Hf O Hf Hf Hf O O Hf Hf O Hf O O O Hf O Hf O O O O O Hf Hf O O Hf O Hf O O O O O O Hf Hf O O Hf O O O O O Hf O Hf O O O Hf O Hf O O O Hf Hf O O Hf O O O O W O O O O O O O O O O O W W Yb W O O O Yb O O O W O O O W O", "tags": "01111010111010101101110001110011001101001000010100111111110111100010000121221121212121122221121111212221221111211112212212112222221221121211212111111111111111111111111111111", "positions_angstrom": [[6.169, 8.598, 8.759], [0.636, -0.014, 11.84], [9.915, 3.158, 10.019], [9.798, 10.046, 11.114], [7.752, 6.014, 11.848], [3.147, 6.063, 7.0], [3.685, 5.869, 10.742], [7.966, 6.501, 6.257], [5.425, 7.95, 10.037], [2.944, 7.944, 12.98], [3.513, 2.934, 14.228], [3.481, 0.656, 8.42], [6.158, 2.854, 13.944], [1.668, 5.991, 7.69], [2.159, 10.213, 18.359], [1.436, 3.488, 6.391], [6.612, 5.808, 21.123], [4.011, 4.623, 17.552], [7.749, 8.847, 8.951], [10.32, 2.913, 15.39], [5.028, 1.24, 10.427], [1.917, 7.386, 11.827], [9.06, 3.06, 6.737], [9.16, 4.525, 7.381], [2.323, 1.757, 8.608], [10.187, 4.057, 11.343], [4.787, 3.573, 13.526], [2.074, 6.197, 10.724], [2.502, 4.258, 5.378], [5.231, 5.897, 5.6], [8.871, 7.905, 9.617], [8.754, 4.779, 11.665], [0.892, 1.212, 9.129], [1.892, 6.64, 9.17], [4.944, 6.834, 11.124], [10.293, 2.178, 13.91], [6.396, 6.218, 6.744], [1.886, 0.364, 12.784], [6.425, 4.864, 7.681], [9.197, 1.808, 7.77], [8.966, 1.336, 13.761], [5.918, 7.503, 7.6], [6.14, 3.351, 7.104], [2.119, 2.193, 7.055], [5.834, 2.175, 8.174], [2.954, 2.753, 9.764], [3.899, 4.96, 6.028], [2.626, 9.509, 13.265], [10.445, 3.09, 5.796], [4.702, 3.563, 6.355], [2.99, 7.036, 14.334], [2.903, 1.254, 11.936], [0.941, 5.071, 11.061], [10.552, 3.195, 12.663], [6.208, 5.846, 11.432], [3.855, 2.206, 11.05], [4.516, 3.386, 11.903], [9.09, 0.708, 10.245], [7.493, 2.953, 6.222], [7.416, 0.628, 19.964], [8.351, 7.227, 10.977], [10.11, 8.826, 10.082], [1.218, 1.288, 13.98], [9.209, 6.753, 8.588], [0.376, 6.528, 6.77], [5.028, 0.92, 8.838], [8.705, 9.545, 12.236], [9.854, 1.72, 9.253], [5.696, 10.062, 8.338], [9.309, 6.097, 7.14], [1.32, 4.409, 7.751], [4.371, 6.336, 14.895], [7.579, 9.981, 23.93], [4.031, 8.412, 20.063], [2.326, 2.245, 25.696], [5.83, 3.616, 24.22], [5.875, 0.822, 21.904], [7.42, 3.433, 20.122], [4.081, 6.2, 25.323], [4.183, 0.465, 20.156], [2.329, 3.615, 24.223], [5.861, 9.805, 20.141], [9.329, 8.867, 24.223], [7.722, 8.624, 20.08], [5.832, 5.055, 25.746], [7.575, 1.887, 21.56], [0.475, 7.394, 21.516], [7.578, 7.455, 23.739], [0.581, 6.202, 25.323], [0.576, 7.454, 23.738], [9.329, 7.496, 25.696], [1.654, 4.662, 16.189], [2.527, 9.784, 20.23], [5.831, 10.305, 25.746], [9.455, 4.574, 20.209], [5.79, 10.368, 15.483], [4.245, 5.507, 20.922], [0.586, 5.876, 19.797], [2.326, 7.495, 25.698], [9.724, 9.528, 17.9], [2.328, 8.866, 24.224], [7.581, 6.201, 25.322], [4.074, 7.454, 23.74], [1.365, 7.623, 17.524], [0.58, 0.952, 25.321], [0.579, 9.979, 23.932], [0.526, 2.051, 21.699], [2.122, 0.869, 21.47], [9.281, 3.368, 22.016], [0.694, 3.404, 20.262], [0.576, 2.203, 23.736], [3.792, 3.111, 17.18], [0.528, 8.978, 20.238], [7.716, 7.418, 21.651], [3.955, 7.321, 21.693], [9.329, 10.305, 25.746], [4.073, 2.203, 23.737], [2.336, 4.678, 20.5], [0.581, 4.731, 23.933], [2.33, 10.304, 25.747], [2.397, 3.343, 22.138], [5.827, 2.246, 25.692], [2.37, 8.648, 22.081], [0.867, 5.681, 17.516], [2.332, 5.053, 25.748], [4.08, 0.952, 25.321], [9.327, 2.246, 25.692], [4.08, 4.73, 23.933], [5.827, 7.496, 25.694], [9.33, 3.617, 24.22], [4.224, 5.726, 16.404], [7.58, 0.953, 25.319], [4.079, 9.979, 23.933], [9.34, 8.576, 22.167], [2.129, 6.208, 21.787], [5.829, 8.867, 24.222], [4.083, 1.849, 21.633], [7.575, 2.206, 23.736], [5.819, 8.419, 22.003], [9.189, 10.072, 19.801], [9.331, 5.055, 25.746], [9.319, 6.112, 21.548], [7.58, 4.732, 23.93], [6.834, 7.509, 17.181], [5.469, 8.91, 16.46], [3.766, 8.872, 16.666], [8.25, 5.758, 19.04], [10.005, 4.023, 18.027], [0.844, 1.3, 16.98], [7.816, 6.65, 13.371], [9.44, 0.818, 21.514], [8.276, 1.746, 16.684], [8.191, 9.103, 15.027], [5.384, 4.816, 18.585], [2.773, 5.151, 18.554], [9.616, 6.427, 16.611], [5.754, 4.387, 20.338], [8.755, 8.272, 13.598], [2.264, 2.691, 15.756], [0.943, 9.362, 17.249], [5.852, 9.593, 18.194], [10.398, 7.852, 13.822], [9.714, 1.448, 18.967], [7.194, 1.376, 14.846], [4.456, 7.772, 12.361], [7.306, 4.728, 16.478], [4.168, 3.222, 20.164], [9.858, 2.277, 17.307], [4.852, 5.189, 13.87], [5.454, 7.554, 15.082], [1.022, 9.58, 15.558], [7.962, 6.113, 17.266], [5.783, 3.355, 22.06]]}, "run_times": ["melt and quench of 2 cells with the learned potential PET-MAD, 64 runs (173 atoms): 2,274 to 6,916 s each on 4 vCPUs (AMD EPYC, Intel Xeon).", "r²SCAN relaxation in VASP, 128 runs (173 atoms): 1,358 to 14,206 s each on 16 vCPUs (AMD EPYC, Intel Xeon).", "HSE06 single point in VASP, 4 runs (173 atoms): 2,264 to 3,886 s each on 16 vCPUs (AMD EPYC, Intel Xeon)."]}